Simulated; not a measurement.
{"formula": "SmGa", "space_group": "Cmcm", "property": "relaxed structure and formation energy", "method": {"name": "r²SCAN", "program": "our DFT code", "known_error": "On compounds of trivalent lanthanides with 4f in the core in our tests, it missed measured volumes by 1.5% and five formation enthalpies by 0.1 eV per atom on average. Its competing phases and elements may have used one too. Put on one zero, their energies agreed within 0.13 meV per atom in nine of ten, but about one magnetic run in fifty ended in another state."}, "notes": ["A learned potential took the relaxation's first steps, and DFT finished it. No distortion of lower symmetry was looked for, except any that an order of spins or orbitals brings, so the crystal may be unstable against one.", "The hull is built from a list of measured and predicted phases of these elements, in the same method. Most of those were relaxed by a learned potential and then loosely by DFT, which in a few left the potential's cell as it was.", "The states at the Fermi level are averaged over about 0.1 eV.", "Sm is calculated as trivalent, with its 4f electrons held in the core, so their moment and levels are left out. Its PAW file is pslibrary's, regenerated with an added f projector that was set by agreement with VASP."], "caution": "Some of these results are doubtful; see the notes after them.", "structure": {"cell": {"a": 4.412, "b": 11.103, "c": 4.135}, "sites": [["Sm", "4c", 0, 0.1397, 0.25], ["Ga", "4c", 0, 0.4283, 0.25]], "relaxed_in": "r²SCAN", "before_relaxation": {"source": "a calculated one from the Materials Project", "space_group": "Cmcm", "cell": {"a": 4.418, "b": 11.125, "c": 4.129}, "sites": [["Sm", "4c", 0, 0.14, 0.25], ["Ga", "4c", 0, 0.4279, 0.25]]}}, "values": {"formation_energy_eV_per_atom": -0.719, "energy_above_hull_meV_per_atom": 0, "band_gap_eV": 0.0, "states_at_fermi_level_per_eV_per_atom": 0.68, "unenhanced_sommerfeld_coefficient_mJ_per_K2_per_mol_of_atoms": 1.6, "density_g_per_cm3": 7.22, "volume_Å3_per_atom": 25.32, "magnetic_order_without_4f_moments": "ferromagnetic", "kind_of_order_is_decided_in_this_method": true, "net_moment_without_4f_moments_μB_per_formula_unit": 0.29, "dimensions_of_bonding": 3, "is_polar": false, "nearest_neighbours_Å": {"Ga–Ga": 2.61, "Sm–Ga": 3.12}, "neighbours": {"Sm": "7 Ga (4 at 3.12, 1 at 3.20 and 2 at 3.22 Å) and 6 Sm (2 at 3.73 and 4 at 3.89 Å)", "Ga": "2 Ga at 2.61 Å (105° apart) and 7 Sm (4 at 3.12, 1 at 3.20 and 2 at 3.22 Å)"}, "lowest_mixture_of_other_formulas": [{"formula": "Sm3Ga4", "space_group": "Immm", "share_of_atoms": 0.583, "formation_energy_eV_per_atom": -0.754, "structure_is_from": "OQMD"}, {"formula": "Sm3Ga2", "space_group": "I4/mcm", "share_of_atoms": 0.417, "formation_energy_eV_per_atom": -0.599, "structure_is_from": "the Materials Project"}], "energy_above_that_mixture_meV_per_atom": -30}, "notes_on_the_results": {"notes": ["Its only moments lie outside the 4f shells of Sm. The real crystal's order would be set by the 4f moments, which are left out.", "The formation energy is relative to rhombohedral Sm (with weak antiferromagnetic 5d moments in r²SCAN; another order or stacking of that metal may lie slightly lower) and α-Ga.", "Learned potentials relaxed some other structures of this formula and put them higher, and DFT didn't calculate them. The nearest are in space groups Pm-3m, Pbcm and P4/mmm, and are estimated to lie about 95, 100 and 115 meV per atom higher.", "The relaxed crystal is itself among the listed phases, one from the Materials Project, and the Materials Project or the COD lists a sample in its space group.", "Formation energies here have false steps from one lanthanide to the next. The energy above the hull mostly cancels these steps. These calculations overstate the lanthanides' contraction. In our r²SCAN tests against measured cells, insulators' volumes were typically 2% too large with Pr or Nd and 1 to 2% too small with Dy to Tm, against 0.5% too large with Y, La or Lu.", "DFT often gives a metal weak moments, outside its 4f shells, that the real one lacks, so this one's may not be real."]}, "run_times": {"relaxation_and_ground_state": ["The learned potential PET-OMat, first guess at the structure, which DFT may not use (4 atoms): 8 s on 4 vCPUs (AMD EPYC).", "Our DFT code, r²SCAN single point, 9 runs: from 5 s (4 atoms, 448 k-points, light settings) to 28 s (8 atoms, 224 k-points, spin-polarised, light settings) on 4 vCPUs (AMD EPYC), summing to 2.5 min.", "Our DFT code, r²SCAN single point, 2 runs (8 atoms, spin-polarised, light settings): 8 s (240 k-points) and 19 s (270 k-points) on 16 vCPUs (AMD EPYC).", "Our DFT code, r²SCAN relaxation, 3 runs (4 atoms, 4 steps): from 11 s (420 k-points, spin-polarised) to 34 s (2,048 k-points, spin-polarised) on 16 vCPUs (AMD EPYC), summing to 59 s.", "Our DFT code, r²SCAN relaxation (4 atoms, 420 k-points, 5 steps): 14 s on 4 vCPUs (AMD EPYC).", "Our DFT code, r²SCAN single point with band energies (4 atoms, 2,048 k-points, bands at 347 k-points, spin-polarised): 35 s on 16 vCPUs (AMD EPYC).", "Together these used 44 vCPU-minutes."]}}